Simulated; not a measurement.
{"formula": "CeRh2Si2", "space_group": "I4/mmm", "property": "plasma frequency and Fermi velocity", "method": {"name": "r²SCAN", "program": "The DFT code and BoltzTraP2 26.3.1", "known_error": "In our tests on 28 metals, its plasma frequencies missed the measured ones by 13% in the median and were mostly too high, most of all in the magnets Fe and FeSn, at 1.7 and 2.6 times the measured."}, "notes": ["BoltzTraP2 interpolated the bands from 1932 irreducible k-points. The sums over the Fermi surface are at 300 K, without spin–orbit coupling. The plasma frequency is Drude's, unscreened. All electrons are taken to have one mean free path λ, which isn't calculated. Correlations that make electrons heavier are left out.", "These are the figures of the magnetic order that is given, and can change much with that order.", "Where Ce's 4f states lie at the Fermi level, their correlation can make the real velocity and plasma frequency far lower.", "The remaining notes are on the crystal's structure and ground state.", "r²SCAN leaves the 4f electron of trivalent Ce at the Fermi level, which can make an insulator a metal. A partly filled 4f shell has several states in r²SCAN, and a calculation can end in one that is up to 0.1 eV per atom above the lowest.", "r²SCAN can give a metal moments that are too large, or that the real one lacks, and can choose the wrong order."], "caution": "The crystal's structure or ground state is in some doubt; see the notes after the results.", "values": {"plasma_frequency_eV": 2.27, "rms_fermi_velocity_1e5_m_per_s": 2.21, "resistivity_times_mean_free_path_1e-16_ohm_m2": 24.4, "lowest_plasma_frequency_eV": 2.18, "highest_plasma_frequency_eV": 2.45, "resistivity_times_mean_free_path_along_best_axis_1e-16_ohm_m2": 23.5, "resistivity_times_mean_free_path_along_worst_axis_1e-16_ohm_m2": 26.5}, "structure": {"cell": {"a": 4.091, "c": 10.087}, "sites": [["Ce", "2a", 0, 0, 0], ["Rh", "4d", 0, 0.5, 0.25], ["Si", "4e", 0, 0, 0.3758]], "relaxed_in": "r²SCAN", "starting_structure": "a calculated one from the Materials Project"}, "ground_state": {"method": "r²SCAN", "program": "dft", "energy_above_hull_meV_per_atom": 0, "magnetic_order": "antiferromagnetic"}, "notes_on_the_results": {"notes": ["The plasma frequency is 2.18 eV in the ab plane and 2.45 along c, with a root mean square of 2.27. On their own k-mesh, these sums have 0.68 states per eV and atom at the Fermi level.", "The resistivity times λ is 23.5 × 10⁻¹⁶ Ω m² in the ab plane and 26.5 along c, with a harmonic mean of 24.4.", "The remaining notes are on the crystal's structure and ground state.", "Learned potentials relaxed some other structures of this formula and put them higher, and DFT didn't calculate them, so one may still be lower."]}, "run_times": {"this_property": ["r²SCAN single point with band energies, 12 runs (10 atoms, 576 k-points, spin-polarised): from 42 s (bands at 56 k-points) to 86 s (bands at 644 k-points) on 16 vCPUs (AMD EPYC), summing to 13 min.", "BoltzTraP2, band interpolation and Boltzmann transport, 5 runs (10 atoms, 16 bands): from 3 s (56 irreducible k-points) to 56 s (1,932 irreducible k-points) on 4 vCPUs (AMD EPYC), summing to 86 s.", "Together these used 3.6 vCPU-hours."]}}